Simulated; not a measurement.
{"formula": "Ca2FeWO6", "space_group": "P1", "property": "band gap and magnetic moments under pressure", "method": {"name": "r²SCAN+U (U = 2.5 eV on Fe and 3 eV on W), from cells of slightly less and more volume with the shape and atoms relaxed, at 0 K", "program": "dft", "known_error": "In our tests of r²SCAN on nine mostly stiff crystals without moments, the gap's dE/d ln V was on average 1.0 eV from the measured one and its dE/dP 7 meV per GPa, though a soft crystal's error per GPa can be many times that, and those tests say nothing of a magnet's slopes."}, "notes": ["The slopes leave out spin–orbit coupling, which can change them.", "The remaining notes are on the crystal's structure and ground state.", "In our tests on oxides, the gap in r²SCAN with a U missed measured ones by 0.5 eV on average, and was about as often too wide as too narrow.", "r²SCAN+U can choose the wrong magnetic order, or give one to a crystal that really has none."], "caution": "Some of these results are doubtful; see the notes after them.", "structure": {"cell": {"a": 5.545, "b": 5.54, "c": 5.486, "alpha": 119.4, "beta": 90.95, "gamma": 119.57}, "sites": [["Ca", "1a", 0, 0, 0], ["Ca", "1a", 0.4967, 0.996, 0.4947], ["Fe", "1a", 0.2614, 0.5264, 0.7893], ["W", "1a", 0.7668, 0.5347, 0.3007], ["O", "1a", 0.0125, 0.4599, 0.082], ["O", "1a", 0.0935, 0.0095, 0.5587], ["O", "1a", 0.4507, 0.0692, 0.0771], ["O", "1a", 0.5509, 0.6442, 0.5622], ["O", "1a", 0.6124, 0.6284, 0.073], ["O", "1a", 0.9187, 0.4689, 0.5714]], "relaxed_in": "r²SCAN+U (U = 2.5 eV on Fe and 3 eV on W)", "starting_structure": "a calculated one from the Materials Project"}, "values": {"gap_slope_with_pressure_meV_per_GPa": null, "gap_slope_with_log_volume_eV": null, "least_direct_gap_slope_with_log_volume_eV": null, "log_moment_slope_with_log_volume": null, "hydrostatic_bulk_modulus_GPa": null}, "ground_state": {"method": "r²SCAN+U", "program": "dft", "energy_above_hull_meV_per_atom": 26, "band_gap_eV": 1.75, "band_gap_with_spin_orbit_eV": 1.67, "magnetic_order": "antiferromagnetic"}, "notes_on_the_results": {"notes": ["Under pressure the cell's shape doesn't follow smoothly, so the numbers that follow may be far off, and don't count as results. With 2% less and more volume (steps of 0.02 in ln V), and the shape and atoms relaxed, in the same magnetic order, the pressure changes by +2.28 and −2.14 GPa, which is a bulk modulus of 110 GPa. Each 1% of volume changes a by 0.07%, b by 0.07% and c by 0.55%, and the angles too. The r²SCAN+U gap changes by −99 meV when squeezed and by +110 meV when stretched. Those make no single slope. The squeezed side alone gives a dE/d ln V of 4.96 eV and the stretched side 5.50, and neither counts as a result. The least direct gap changes by −92 meV when squeezed and by +110 meV when stretched. Those make no single slope. The squeezed side alone gives a dE/d ln V of 4.60 eV and the stretched side 5.50, and neither counts as a result. The integral of the spin density's size, which is 0.40 μB per atom, changes by +0.13% when squeezed and by −0.08% when stretched, so d ln m/d ln V is −0.05.", "The remaining notes are on the crystal's structure and ground state.", "The crystal lies 26 meV per atom above another structure of this formula, one from the Materials Project in space group P2_1/c.", "The lowest calculated mixture of competing phases rests on the fitted energy of Fe, with which that metal's compounds are usually off by 0.1 eV for each of its atoms, and seldom by over 0.3. Alloys and other metal-rich compounds of Fe are left out in r²SCAN+U, and one of them might lower the mixture."]}, "run_times": {"this_property": ["r²SCAN+U relaxation in a fixed cell, 11 runs (20 atoms, 168 k-points, spin-polarised): from 2.0 min (5 steps) to 6.3 min (6 steps) on 16 vCPUs, summing to 51 min.", "r²SCAN+U single point with band energies, 3 runs (20 atoms, 168 k-points, bands at 54 k-points, spin-polarised): 83 to 95 s each on 16 vCPUs (Intel Xeon), summing to 4.5 min.", "Together these used 15 vCPU-hours."]}}